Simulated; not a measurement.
{"formula": "CrNi9Al2", "space_group": "P4/mmm", "property": "relaxed structure and formation energy", "method": {"name": "r²SCAN", "program": "dft", "known_error": "On magnetic metals in our tests, it missed measured formation enthalpies by 0.08 eV per atom and volumes by 2% on average. Its competing phases and elements may have used any of our builds. Put on one zero, their energies agreed within 0.13 meV per atom in nine of ten, but about one magnetic run in fifty ended in another state."}, "notes": ["A learned potential took the relaxation's first steps, and DFT finished it. No distortion of lower symmetry was looked for, except any that an order of spins or orbitals brings, so the crystal may be unstable against one.", "The hull is built from a list of measured and predicted phases of these elements, in the same method. Most of those were relaxed by a learned potential and then loosely by DFT, which in a few left the potential's cell as it was.", "In our tests the cohesive energies of 22 transition metals missed by 0.4 eV per atom on average, and a compound carries its elements' errors in proportion.", "The states at the Fermi level are averaged over about 0.1 eV.", "A label such as Ni1 counts that element's sites, in the structure's order.", "The formation energy is relative to antiferromagnetic bcc Cr, ferromagnetic fcc Ni and fcc Al.", "Our list of phases has no other structure of this formula, so none was compared.", "r²SCAN puts the magnetic metals Cr, Fe and Co too low in energy beside many of their compounds, so one that has been made can seem unstable, most of all where that element is among its competing phases. In our tests, the formation energies of CoSb, Co₂P, Zr₂Co, HfCo₂, FeGe, FeSi and Cr₃Si lay about 0.1 to 0.2 eV per atom above measured ones, but those of Pt's alloys with Cr or Fe (CrPt₃, FePt, FePt₃ and Fe₃Pt) lay about as far below.", "r²SCAN can give a metal moments that are too large, or that the real one lacks, and can choose the wrong order."], "values": {"formation_energy_eV_per_atom": -0.279, "energy_above_hull_meV_per_atom": 4, "cohesive_energy_eV_per_atom": 4.66, "band_gap_eV": 0.0, "states_at_fermi_level_per_eV_per_atom": 0.74, "unenhanced_sommerfeld_coefficient_mJ_per_K2_per_mol_of_atoms": 1.73, "density_g_per_cm3": 8.03, "volume_Å3_per_atom": 10.92, "magnetic_order": "ferrimagnetic", "kind_of_order_is_decided_in_this_method": true, "net_moment_μB_per_formula_unit": 0.25, "dimensions_of_bonding": 3, "is_polar": false, "nearest_neighbours_Å": {"Cr–Ni": 2.48, "Ni–Al": 2.48, "Ni–Ni": 2.48}, "neighbours": {"Cr": "12 Ni (8 at 2.48 and 4 at 2.49 Å) [cuboctahedron]", "Ni1": "8 Ni at 2.48 Å and 4 Cr at 2.49 Å [cuboctahedron]", "Ni2": "4 Al at 2.48 Å and 8 Ni at 2.49 Å [cuboctahedron]", "Ni3": "8 Ni (4 at 2.49 and 4 at 2.50 Å) and 4 Al at 2.49 Å [cuboctahedron]", "Ni4": "2 Cr at 2.48 Å, 8 Ni (2 at 2.48, 4 at 2.49 and 2 at 2.50 Å) and 2 Al at 2.51 Å [cuboctahedron]", "Al": "12 Ni (4 at 2.48, 4 at 2.49 and 4 at 2.51 Å) [cuboctahedron]"}, "shortest_distances_of_other_pairs_Å": {"Al–Al": 3.49, "Cr–Cr": 3.52, "Cr–Al": 3.53}, "lowest_mixture_of_other_formulas": [{"formula": "Ni3Al", "space_group": "Pm-3m", "share_of_atoms": 0.667, "formation_energy_eV_per_atom": -0.424, "structure_is_from": "the Materials Project"}, {"formula": "Ni", "share_of_atoms": 0.25}, {"formula": "Cr", "share_of_atoms": 0.083}], "energy_above_that_mixture_meV_per_atom": 4}, "structure": {"cell": {"a": 3.523, "c": 10.562}, "sites": [["Cr", "1a", 0, 0, 0], ["Ni", "1c", 0.5, 0.5, 0], ["Ni", "2e", 0, 0.5, 0.5], ["Ni", "2h", 0.5, 0.5, 0.3333], ["Ni", "4i", 0, 0.5, 0.1654], ["Al", "2g", 0, 0, 0.3346]], "relaxed_in": "r²SCAN", "before_relaxation": {"source": "a calculated one, made by putting other elements into a structure from the Materials Project or the Crystallography Open Database and relaxing it with the learned potential PET-OMat", "space_group": "P4/mmm", "cell": {"a": 3.548, "c": 10.6}, "sites": [["Cr", "1a", 0, 0, 0], ["Ni", "1c", 0.5, 0.5, 0], ["Ni", "2e", 0, 0.5, 0.5], ["Ni", "2h", 0.5, 0.5, 0.3315], ["Ni", "4i", 0, 0.5, 0.1623], ["Al", "2g", 0, 0, 0.3343]]}}, "notes_on_the_results": {"notes": ["The relaxed crystal is itself among the listed phases, one built by analogy with a form of VNi₉Al₂."]}, "run_times": {"relaxation_and_ground_state": ["The learned potential PET-OMat, first guess at the structure, which DFT may not use (12 atoms): 10 s on 4 vCPUs (AMD EPYC).", "r²SCAN single point, 2 runs (12 atoms, spin-polarised): 9 s (100 k-points) and 59 s (726 k-points) on 4 vCPUs.", "r²SCAN relaxation (12 atoms, 288 k-points, spin-polarised, 5 steps): 45 s on 4 vCPUs (Intel Xeon 6975P-C).", "r²SCAN single point, 7 runs (12 atoms, light settings): from 12 s (324 k-points) to 27 s (484 k-points, spin-polarised) on 4 vCPUs (AMD EPYC), summing to 2.5 min.", "r²SCAN single point, 9 runs (spin-polarised): from 14 s (24 atoms, 162 k-points, light settings) to 2.8 min (48 atoms, 128 k-points, light settings) on 16 vCPUs, summing to 8.9 min.", "r²SCAN relaxation, 2 runs (spin-polarised, 4 steps): 47 s (24 atoms, 144 k-points) and 2.3 min (48 atoms, 121 k-points) on 16 vCPUs (AMD EPYC).", "r²SCAN single point with band energies (12 atoms, 726 k-points, bands at 164 k-points, spin-polarised): 23 s on 16 vCPUs (Intel Xeon).", "Together these used 3.6 vCPU-hours."]}}